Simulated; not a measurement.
{"formula": "In2CrGeSe6", "space_group": "C2/c", "property": "Bader charges", "method": {"name": "r²SCAN+rVV10, with Bader's analysis of the density", "program": "our DFT code", "known_error": "In our tests on over 100 crystals, our DFT code's and VASP's mean charges of an element differed by 0.01 e in the median, and by about 0.3 e at most, in perchlorates, where our DFT code's match a calculation with all the electrons."}, "notes": ["Sites are numbered by element in the order of the structure's list, and are given only where an element's atoms differ by 0.05 e or more.", "A Bader charge is not an oxidation state: in a salt it's usually smaller, and in an alloy it also counts how the atoms share the space.", "Our own script averages the atoms' charges, and gives any maximum of the density on a bond between two like atoms of a non-metal or metalloid to those atoms.", "The remaining notes are on the crystal's structure and ground state.", "r²SCAN+rVV10 can choose the wrong magnetic order, or give one to a crystal that really has none."], "caution": "The crystal's structure or ground state is in some doubt; see the notes after the results.", "structure": {"cell": {"a": 12.693, "b": 11.768, "c": 6.729, "beta": 100.36}, "sites": [["In", "8f", 0.1787, 0.0964, 0.2785], ["Cr", "4e", 0, 0.4156, 0.25], ["Ge", "4e", 0, 0.7393, 0.25], ["Se", "8f", 0.1054, 0.4236, 0.6099], ["Se", "8f", 0.1256, 0.2873, 0.1032], ["Se", "8f", 0.128, 0.1003, 0.6293]], "relaxed_in": "r²SCAN+rVV10", "starting_structure": "a calculated one from the Alexandria database"}, "values": {"mean_charges_e": {"In": 1.14, "Cr": 1.27, "Ge": 0.9, "Se": -0.74}, "charges_of_unlike_sites_e": {"Se1": -0.78, "Se2": -0.68, "Se3": -0.77}, "mean_basin_volumes_Å3": {"In": 20.8, "Cr": 11.1, "Ge": 15.3, "Se": 29.8}}, "ground_state": {"method": "r²SCAN+rVV10", "program": "our DFT code", "energy_above_hull_meV_per_atom": 119, "magnetic_order": "antiferromagnetic"}, "notes_on_the_results": {"notes": ["The remaining notes are on the crystal's structure and ground state.", "Calculated moments can open a gap as narrow as this crystal's in one that is really a metal, as r²SCAN's do in TaSe₂, though a real gap may also be wider."]}, "run_times": {"this_property": ["Our DFT code, r²SCAN+rVV10 single point with Bader charges (40 atoms, 112 k-points, spin-polarised): 13 min on 16 vCPUs (AMD EPYC)."]}}